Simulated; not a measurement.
{"formula": "NaSr2CrF8", "space_group": "P2_1/c", "property": "magnetic ordering temperature, exchange couplings and magnons", "method": {"name": "r²SCAN+U (U = 1 eV on Cr) fit to collinear orders' energies, with a classical Monte Carlo", "program": "The DFT code and UppASD 6.0.2", "known_error": "On oxides and fluorides with a U it was mostly too low, and came within a quarter of the measured ordering temperature for 7 of 9 in our first test but only 1 of 11 in a second, where it gave 0.1 to 2 times the measured one, and it was far too high for a ferromagnetic iodide."}, "notes": ["These values belong to the calculated collinear order, which may well not be the real one, and another order would have others.", "The couplings are from the energies of collinear orders, with the relaxed crystal held. 14 runs were made, in cells of up to 96 atoms. The k-meshes have 9 to 18 points.", "The model leaves out anisotropy, which can hold a collinear order against a small gain.", "The Curie–Weiss temperature is much rougher than an ordering temperature, and can have the wrong sign where couplings compete.", "A coupling's neighbours are the number of such pairs that an atom of its first site has, on average.", "With the same couplings, quantum spins S would have mean-field and Curie–Weiss temperatures (S + 1)/S times as large as these classical ones.", "With a U the couplings and magnons may still be too strong. Classical spins order too low, which can hide that in the temperature.", "The remaining notes are on the crystal's structure and ground state.", "In our tests on five chlorides and bromides, the gap in r²SCAN with a U was up to 1.5 eV too narrow. We have tested no fluoride, whose gap may be several eV too narrow.", "r²SCAN+U can choose the wrong magnetic order, or give one to a crystal that really has none."], "caution": "Some of these results are doubtful; see the notes after them.", "structure": {"cell": {"a": 7.721, "b": 6.271, "c": 14.796, "beta": 112.21}, "sites": [["Na", "4e", 0.1392, 0.168, 0.4403], ["Sr", "4e", 0.0983, 0.2197, 0.1977], ["Sr", "4e", 0.4158, 0.6517, 0.356], ["Cr", "4e", 0.3059, 0.7195, 0.0975], ["F", "4e", 0.0807, 0.6951, 0.9844], ["F", "4e", 0.1449, 0.0582, 0.8449], ["F", "4e", 0.1735, 0.6224, 0.1778], ["F", "4e", 0.1861, 0.5578, 0.8271], ["F", "4e", 0.2529, 0.0134, 0.1098], ["F", "4e", 0.3547, 0.0709, 0.5828], ["F", "4e", 0.4534, 0.6874, 0.5282], ["F", "4e", 0.4719, 0.2375, 0.784]], "relaxed_in": "r²SCAN+U (U = 1 eV on Cr)", "starting_structure": "a measured one from the Crystallography Open Database"}, "values": {"curie_temperature_K": null, "mean_field_temperature_K": null, "curie_weiss_temperature_K": 0.35, "model_keeps_the_order": false, "magnon_bandwidth_meV": null, "mean_spins_with_what_they_induce_μB": {"Cr": 3.0}, "chief_couplings": [{"pair": "Cr–Cr", "distance_Å": 5.28, "neighbours": 1, "J_meV": 0.0}, {"pair": "Cr–Cr", "distance_Å": 5.38, "neighbours": 2, "J_meV": 0.02}, {"pair": "Cr–Cr", "distance_Å": 5.61, "neighbours": 1, "J_meV": -0.02}, {"pair": "Cr–Cr", "distance_Å": 5.72, "neighbours": 1, "J_meV": -0.02}, {"pair": "Cr–Cr", "distance_Å": 6.02, "neighbours": 1, "J_meV": 0.05}, {"pair": "Cr–Cr", "distance_Å": 6.27, "neighbours": 2, "J_meV": 0.02}, {"pair": "Cr–Cr", "distance_Å": 7.41, "neighbours": 2, "J_meV": 0.0}]}, "ground_state": {"method": "r²SCAN+U", "program": "dft", "energy_above_hull_meV_per_atom": 0, "magnetic_order": "ferromagnetic", "kind_of_order_is_decided_in_this_method": false}, "notes_on_the_results": {"notes": ["They are fitted to E = −Σ J e·e over pairs of unit vectors, so a positive J favours parallel spins. There are 7 couplings, out to 7.4 Å, which take in those of longer bonds. The fit misses the energies by 0.00 meV per spin, where those energies span 0.11 meV per spin.", "All of one atom's couplings add up to: Cr +0.09 meV.", "Cooled in UppASD, the model ends in another collinear order, 0.02 meV per spin below this order. That gain is 28.9% of the cooled state's energy. In that state the Cr–Cr pairs at 5.28 Å that are parallel in this order have a mean cosine of −1.00, and the Cr–Cr pairs at 5.72 Å that are parallel in this order have a mean cosine of −1.00.", "In a classical Monte Carlo (UppASD) the cooled state orders at 0.29 K, against 0.49 K in mean field. Since that state isn't the collinear order that was calculated, neither of its temperatures is given as a value.", "The remaining notes are on the crystal's structure and ground state.", "The magnetic order is undecided, since the lowest states are too close to rank with confidence.", "The gap depends on the order: in r²SCAN+U and on the same k-points, another state, with opposed spins and no net moment, has a gap that is 0.07 eV wider."]}, "run_times": {"this_property": ["r²SCAN+U single point, 14 runs (spin-polarised): from 20 s (48 atoms, 18 k-points) to 50 s (96 atoms, 12 k-points) on 16 vCPUs (AMD EPYC), summing to 7.7 min.", "UppASD, classical Heisenberg Monte Carlo temperature scan with the model's ground state (4 spins and 20 couplings per cell, supercells of some thousands of spins): 30 s on 16 vCPUs (AMD EPYC).", "Together these used 2.2 vCPU-hours."]}}